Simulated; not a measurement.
{"formula": "CsTaB2O6", "space_group": "Pmn2_1", "property": "orbital make-up of the electronic states", "method": {"name": "r²SCAN, with Löwdin's projections of the states", "program": "our DFT code", "known_error": "In our tests on 61 crystals, our DFT code and VASP agreed within 0.05 eV on a centre and 1 point on a share nine times in ten, but another choice of orbitals often changes a share by 10 to 60% of itself, and typically moves a centre by 0.1 eV, or by 0.3 for an early metal's d and 0.7 for a metal's p."}, "notes": ["Our DFT code projects the states on free atoms' orbitals, made orthogonal by Löwdin's method, and our own script averages over energy, so counts and shares are approximate.", "A shell's centre is the mean energy of the middle 80% of its filled states, over all its element's atoms, and its marks are the means around their 10% and 90% points. Its count includes its share of the bonds, so a formally empty shell has one too.", "What a shell has below the lowest energy that is counted, as in the 2s bands of N, O and F, is left out, so its count can be short.", "Energies are from the valence-band top, and states are counted down to −12 eV, or −17 for Cs 5p. A shell may have gaps between its marks, so its centre is a mean and needn't be a level. Weight in a distant band can pull a mark far out, and the centre too.", "The shares of the highest filled and the lowest empty state are means over any states that are degenerate with them. Those within 0.3 eV can differ, since a flatter band nearby can outweigh that state.", "The rest of the states lies in shells that aren't named, such as most elements' outer s, or in no orbital, as between the atoms. Most metals' empty p shells aren't projected on, so their neighbours' counts and shares take in part of that weight.", "The empty d shell of Cs isn't projected on, so the other atoms' shares take in part of that weight.", "These states are calculated without spin–orbit coupling, which would split Cs 5p and Ta 5d.", "The remaining notes are on the crystal's structure and ground state.", "In a wide-gap oxide of Ti, V, Nb, Ta, Mo or W, the gap in r²SCAN is typically 0 to 15% below the measured edge of absorption, by our tests."], "structure": {"cell": {"a": 7.606, "b": 3.91, "c": 9.834}, "sites": [["Cs", "2a", 0, -0.0164, 0], ["Ta", "2a", 0, 0.5592, 0.3852], ["B", "4b", 0.1626, 0.4938, 0.6741], ["O", "2a", 0, 0.0382, 0.3827], ["O", "2a", 0, 0.4806, 0.7402], ["O", "4b", 0.1756, 0.5334, 0.5378], ["O", "4b", 0.1914, 0.5368, 0.2517]], "relaxed_in": "r²SCAN", "starting_structure": "a measured one from the Crystallography Open Database"}, "values": {"filled_shells": {"Cs 5p": {"electrons_per_atom": 6.0, "centre_eV": -6.13, "lower_mark_eV": -6.6, "upper_mark_eV": -5.0}, "Ta 5d": {"electrons_per_atom": 2.4, "centre_eV": -3.66, "lower_mark_eV": -6.6, "upper_mark_eV": -1.6}, "B 2p": {"electrons_per_atom": 1.1, "centre_eV": -4.66, "lower_mark_eV": -7.1, "upper_mark_eV": -2.3}, "O 2p": {"electrons_per_atom": 4.9, "centre_eV": -2.69, "lower_mark_eV": -6.4, "upper_mark_eV": -0.5}}, "shares_within_0.3_eV_of_the_valence_band_top_percent": {"O 2p": 97, "Ta 5d": 1, "the rest": 1}, "shares_within_0.3_eV_of_the_conduction_band_bottom_percent": {"Ta 5d": 78, "B 2p": 13, "O 2p": 8, "the rest": 1}, "shares_of_the_highest_filled_state_percent": {"O 2p": 97, "Ta 5d": 2, "the rest": 1}, "shares_of_the_lowest_empty_state_percent": {"Ta 5d": 80, "B 2p": 15, "O 2p": 4, "the rest": 1}}, "ground_state": {"method": "r²SCAN", "program": "our DFT code", "energy_above_hull_meV_per_atom": 0, "magnetic_order": "none"}, "notes_on_the_results": {"notes": ["The highest energy at which Cs 5p holds most of the states is −5.60 eV, with no empty range between that and the next filled states."]}, "run_times": {"this_property": ["Our DFT code, r²SCAN single point with density of states (20 atoms, 84 k-points, 672-point k-mesh for the density of states): 44 s on 16 vCPUs (AMD EPYC)."]}}